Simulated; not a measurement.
{"fragment": "CH2OH", "formula": "CH3O", "face": "Mo(321)", "about": "Part of a network of reactions for the thermal atomic layer deposition of Mo on itself. The slab was cut from the crystal at rev-vdW-DF2's lattice (a = 3.149 Å), and is 8.2 Å thick, with its lowest 45% of atoms held. It has narrow (110) terraces, between close-packed steps. In rev-vdW-DF2's tests of this slab with Cl, CO and an adatom, a finer k-mesh than the energies' moved an energy of adsorption by up to 0.02 eV (0.9%), a wider cell (where the site was the same) by 0.010 eV (0.5%), and more held layers by 0.007 eV (0.4%), where the percentages are of those energies' mean size.", "method": "Plane-wave PAW DFT. rev-vdW-DF2 made the structures and vibrations, from starts that learned potentials proposed, and r²SCAN+rVV10, optB88-vdW and RPBE are single points on those structures. optB88-vdW is close kin to rev-vdW-DF2, so their agreement shows little, and RPBE has no dispersion, so it binds large fragments too weakly. A star marks what is adsorbed. Each fragment is alone in its cell on a clean face, where a film that grows is crowded and rough. Energies are electronic, with no zero-point energy unless they say so. The slab is Mo66, with its lowest 30 atoms held, in a cell of 1.11 nm² by 25 Å, with a dipole correction. Its k-mesh is 2×2 shifted for structures and 3×3 for energies, which are extrapolated from a Gaussian smearing of 0.2 eV. Each energy had a search for lower electronic states. rev-vdW-DF2's also tested for a magnet, and the other methods have spin only where it found one. Free molecules and solids were relaxed in rev-vdW-DF2 too, in cells and meshes of their own, and each method has one cutoff for them and the slab. Atoms count as bonded within 1.22 times the sum of their covalent radii plus 0.1 Å, and hollows of different stacking aren't told apart. Wavenumbers are with the slab held still, so by the reduced mass the stretch of a bond to one of its atoms is too low, by up to about half where that atom is much the lighter.", "search": "The learned potential PET-MAD relaxed 40 starts, which were made by docking it at random sites. It then tried 16 changes to the lowest. Another learned potential relaxed 96 more starts. DFT relaxed 5 of the proposed structures.", "known_errors": ["Against 9 binding energies of H, O and small molecules on Ru, Rh and Ir, derived from measurements, the mean absolute error was 0.33 eV (29% of the mean size) in rev-vdW-DF2, 0.49 (43%) in r²SCAN+rVV10, 0.33 (29%) in optB88-vdW and 0.29 (25%) in RPBE. In rev-vdW-DF2, all of them were too strong. RPBE's error is mostly that of NH₃ and two alkanes, which it binds too weakly or not at all. In rev-vdW-DF2, 7 differences between them of over 0.2 eV (0.61 on average) were 25% off, and 100% had the right sign. So rev-vdW-DF2 missed our pass mark (0.2 eV and 25%, with differences under 50% off and 85% right in sign). Trends between faces are barely tested. No measured case had a halogen, a precursor or a large ligand, or was on Mo or a compound.", "A random 75 early fragments were searched again, about three times as hard and from another seed. In rev-vdW-DF2 that found a state over 0.1 eV lower (3% of a mean formation energy) in 6 of them, by at most 0.8 eV. The larger ones among them had had about 50 to 65 starts on PET-MAD, where later ones have 112."], "first_starts_that_became_something_else_on_PET-MAD": {"CH2* + OH*": 2}, "formation_energy_eV": {"reaction": "CH4(g) + H2O(g) → CH2OH* + 1.5 H2(g)", "rev-vdW-DF2": 0.3, "r²SCAN+rVV10": 0.24, "optB88-vdW": 0.29, "RPBE": 0.98, "range": "0.74 eV, 164% of their mean size (0.06 eV without RPBE)", "signs": "agree"}, "in_rev-vdW-DF2": {"bonded": "C to 2 Mo; O to 1 Mo", "bonds_to_the_slab_Å": {"C1–Mo(s)": [2.35, 2.37], "O4–Mo(s)": [2.18]}, "own_bonds_Å": {"C1–H2": 1.11, "C1–H3": 1.1, "C1–O4": 1.48, "O4–H5": 0.99}, "bader_charge_e": -0.42, "bader_charges_e": {"C1": -0.02, "H2": 0.04, "H3": 0.04, "O4": -1.04, "H5": 0.56}, "work_function_eV": {"clean": 4.45, "with_it": 4.21}, "d_band_centre_of_the_bonded_atoms_when_clean_eV": -0.15, "largest_move_of_a_slab_atom_Å": 0.15, "wavenumbers_cm-1": "69 101 134 325 373 543 572 806 1027 1103 1257 1379 2902 3027 3396", "poses_and_their_eV_above_it_on_the_structures_mesh": [["C to 2 Mo; O to 1 Mo", 0.0], ["C to 2 Mo; O to 1 Mo", 0.08], ["C to 2 Mo; O to 1 Mo", 0.11], ["C to 1 Mo; O to 1 Mo", 0.16]], "structure_Å": "C1 0.00 0.00 1.98; H2 1.08 0.05 2.22; H3 -0.53 -0.58 2.75; O4 -0.58 1.36 2.06; H5 0.10 2.02 1.76; Mo(s) -1.28 0.68 0.11; Mo(s) 0.60 -1.19 0.05"}, "run_times": ["a search for a fragment's poses with the learned potential PET-MAD (71 atoms): 143 s on 16 vCPUs (AMD EPYC).", "relaxations with a learned potential, and not DFT (71 atoms): 15 s on one shared H100.", "rev-vdW-DF2 relaxation of a slab, 6 runs (66 to 71 atoms): 29 to 354 s each on 16 vCPUs (AMD EPYC, Intel Xeon).", "rev-vdW-DF2 single point on a slab, with a search for lower electronic states, 3 runs (66 to 71 atoms): 16 to 300 s each on 16 vCPUs (AMD EPYC).", "r²SCAN+rVV10 single point on a slab, with a search for lower electronic states, 2 runs (66 to 71 atoms): 117 to 130 s each on 16 vCPUs (AMD EPYC).", "optB88-vdW single point on a slab, with a search for lower electronic states, 2 runs (66 to 71 atoms): 36 to 64 s each on 16 vCPUs (AMD EPYC).", "RPBE single point on a slab, with a search for lower electronic states, 2 runs (66 to 71 atoms): 34 to 46 s each on 16 vCPUs (AMD EPYC).", "rev-vdW-DF2 force constants of an adsorbate by finite differences in the DFT code (71 atoms): 406 s on 16 vCPUs (AMD EPYC)."]}